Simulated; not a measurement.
{"formula": "V2Se", "space_group": "P4/nmm", "property": "one free layer's structure and bands, and the energy to peel it off the crystal", "method": {"name": "r²SCAN+rVV10", "program": "dft", "known_error": "Layers with moments or a Hubbard U are all but untested against measurement, and in our tests of r²SCAN+rVV10 on others its exfoliation energies lay within the wide scatter of measurements for three crystals and 35% under the one measurement for a fourth, and of gapless layers only graphene has been compared, whose work function it put 0.3 eV too low."}, "notes": ["The layer's values leave out spin–orbit coupling.", "The free layer keeps the order of spins that it has within the crystal, though the crystal as a whole is antiferromagnetic, and no other was tried.", "r²SCAN can give a metal moments that the real one lacks, so the layer's may be false, and so may the bands that it has with them.", "The shortest contact between the crystal's layers is Se–Se.", "The layer was relaxed with about 14 Å of vacuum between its images, keeping its symmetry, and wasn't tested for distortions or unstable vibrations. Its cell is converged to about 0.3% by its stress, with any steps made between relaxations in fixed cells.", "The space group and the ground state are the bulk crystal's, as are the sizes of the errors in the later notes, though their warnings about the method hold for the layer too.", "The remaining notes are on the crystal's structure and ground state.", "r²SCAN+rVV10 can give a metal moments that are too large, or that the real one lacks, and can choose the wrong order."], "caution": "The crystal's structure or ground state is in some doubt; see the notes after the results.", "structure": {"free_layer": {"layer_group_in_its_standard_setting": "p4/nmm", "cell": {"a": 3.141, "b": 3.141, "gamma": 90.0}, "columns": ["element", "x", "y", "height_Å", "moment_within_its_sphere_μB"], "atoms": [["V", 0.5, 0.5, -2.151, 0.81], ["V", 0.0, 0.0, -0.693, -0.42], ["V", 0.5, 0.5, 0.693, -0.42], ["V", 0.0, 0.0, 2.151, 0.81], ["Se", 0.0, 0.0, -3.335, -0.06], ["Se", 0.5, 0.5, 3.335, -0.06]], "relaxed_in": "r²SCAN+rVV10"}, "bulk_crystal": {"origin_choice": 2, "cell": {"a": 3.141, "c": 9.664}, "sites": [["V", "2c", 0.25, 0.25, 0.0715], ["V", "2c", 0.25, 0.25, 0.777], ["Se", "2c", 0.25, 0.25, 0.3446]], "relaxed_in": "r²SCAN+rVV10", "starting_structure": "a calculated one, made by putting other elements into a structure from the Materials Project or the Crystallography Open Database and relaxing it with the learned potential PET-OMat"}}, "values": {"exfoliation_energy_meV_per_Å2": 31.1, "exfoliation_energy_meV_per_atom": 51, "layer_band_gap_eV": 0.0, "layer_states_at_fermi_level_per_eV_per_atom": 0.51, "layer_work_function_eV": 4.23, "layer_magnetic_order": "ferrimagnetic", "layer_net_moment_μB_per_formula_unit": 0.38, "layer_thickness_between_outermost_nuclei_Å": 6.67, "layer_strain_when_freed_percent": 0.0, "layer_spacing_in_the_crystal_Å": 9.66, "shortest_contact_between_layers_Å": 3.74}, "ground_state": {"method": "r²SCAN+rVV10", "program": "dft", "energy_above_hull_meV_per_atom": 172, "magnetic_order": "antiferromagnetic", "kind_of_order_is_decided_in_this_method": false}, "notes_on_the_results": {"notes": ["The remaining notes are on the crystal's structure and ground state.", "Another structure of this formula, one built by analogy in space group C2/m, lies 65 meV per atom below the crystal.", "The magnetic order is undecided, since the lowest states are too close to rank with confidence."]}, "run_times": {"this_property": ["r²SCAN+rVV10 single point, 2 runs (12 atoms, 1,296 k-points, spin-polarised): 23 s to 1.8 min each on 16 vCPUs (AMD EPYC).", "r²SCAN+rVV10 single point, 2 runs (6 atoms, 324 k-points, spin-polarised, cell with vacuum): 18 to 23 s each on 4 vCPUs (AMD EPYC).", "r²SCAN+rVV10 relaxation in a fixed cell, 2 runs (6 atoms, 324 k-points, spin-polarised, cell with vacuum, 4 steps): 9 to 11 s each on 16 vCPUs (AMD EPYC).", "r²SCAN+rVV10 single point with band energies (6 atoms, 324 k-points, bands at 126 k-points, spin-polarised, cell with vacuum): 15 s on 16 vCPUs (AMD EPYC).", "Together these used 47 vCPU-minutes."]}}